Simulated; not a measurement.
{"property": "core-level binding energies and their shifts (XPS)", "surface": "amorphous HfO₂ with 6.7 OH per nm²", "species": "O (oxygen atom), adsorbed whole. It is bonded to 2 Hf and 1 O of the surface. Within the slab 1 Hf–O bond opened.", "structure_from": "r²SCAN+rVV10 in our DFT code relaxed it, after a search with a learned potential. It's the lowest structure found in which the adsorbate stays whole, and its reactions, which may lead lower, weren't searched for. In that functional it lies at -2.64 eV from the clean slab and the free adsorbate.", "series": ["Core levels after adsorption of single atoms on amorphous HfO₂ with 6.7 OH per nm², changing the element", "Core levels after adsorption of OHx on amorphous HfO₂ with 6.7 OH per nm², changing the number of H", "Core levels after adsorption of O on hydroxylated amorphous oxides, changing the oxide", "Core levels after adsorption of O on hydroxylated HfO₂, changing its form and face", "Core levels after adsorption of O on amorphous HfO₂, changing how the surface is ended"], "slab": "The slab was cut from a glass that the learned potential PET-MAD-S 1.6 quenched from the melt, and that r²SCAN+rVV10 relaxed to zero stress. Its lower part is held, and carries three split water molecules. That potential placed the water, and annealed the slab, and r²SCAN+rVV10 then chose among several forms. Here its cell has 64 O, 28 Hf and 14 H in all, on 1.19 nm², which makes 0.84 of the added species per nm². This is one patch of 1.2 nm² of one glass, whose sites differ from each other and from other patches'.", "definition": "A binding energy is the energy that takes one electron out of that atom's core shell, with the other electrons relaxed and the nuclei held, as in the main line of an X-ray photoelectron spectrum (XPS). It counts from the clean face's vacuum level, with the substrate's own lines held where they are on the clean face, as spectra are aligned in practice. A measured spectrum counts from the sample's Fermi level, and so lies several eV lower, so it's the distances between the lines here, the substrate's included, that compare with one. A shift is this line less the other, so that a positive one is a higher binding energy. Its initial-state part is the change in the depth of the shell's Kohn–Sham level without a hole, and its final-state part is the rest, which is negative where the hole is better screened. Satellites, multiplets and vibrations are left out.", "method": "Plane-wave PAW DFT in VASP 6.6.1, in r²SCAN, HSE06 and PBEsol, all on that one structure, with a cutoff of 450 eV, real-space projectors, Gaussian smearing of 0.05 eV, the Γ point, and the Coulomb kernel cut off across the vacuum. The PAW files are O, Hf_sv_GW and H. Each energy is the difference of two self-consistent total energies, with and without the hole (ΔSCF). The hole is spherical and has no spin, and the rest of the core is frozen. The runs have no spin. The electron leaves the slab. Our own classical correction turns the thin slab, with a hole in every cell, into a thick solid with one hole. It treats the hole as a charge in a layered dielectric (after Komsa and Pasquarello, Phys. Rev. Lett. 110, 095505, 2013), whose permittivity is the slab's own answer to a field in r²SCAN. With a hole the bands' fillings are held, with few or no empty bands, so VASP's warnings of too few bands and of their order are expected. The energy is minimised until a step gains under 3 meV, or for at most 16 steps (twice, if those still gain over 30), in PBEsol from the ground state's orbitals, and then in each other functional from the last one's. That aims at the state which grows out of the ground state, though where the hole pulls an empty level down, electrons can drift into it. Charges are Bader's, from critic2, and count the hole's own. They're only a rough guide to a shift, since a hole makes its atom's basin swell, and the border between two atoms of one element moves easily. So a species' gain of Bader electrons overstates what the hole draws from the slab, most of all where its atom is bonded to the surface. A bond here is a distance within about 0.4 Å of the sum of two covalent radii.", "scale": "The calculation gives only differences, so each functional is made to match one measured line of each element, which no shift depends on: O 1s at 539.9 eV in H2O gas (as given by Ozaki et al., 2016); Hf 4f7/2 at 14.2 eV from the Fermi level in hafnium (as given by the X-Ray Data Booklet), with HSE06 made to match r²SCAN on HfCl4 gas instead. ", "known_errors": "Our lab check was on OH, water and small molecules on oxides, half of them on TiO₂. r²SCAN missed 14 measured shifts between two lines of one element in one sample by 0.30 eV on average, or 11% of their mean size (HSE06 by 0.31 eV and PBEsol by 0.29 eV), and by 1.1 at most, and had the right sign in 14 of the 14 of 0.2 eV or more. It missed 4 distances between lines of unlike elements by 0.34 eV on average, or 0.16% (HSE06 by 0.26 eV and PBEsol by 0.53 eV), and by 0.5 at most. That met our own marks. It had no case like this one, with such a species on this sort of substrate, so these values' errors may be larger. A transition metal's own line in a compound is less sure: r²SCAN missed 6 measured shifts of Ti, Cr, Fe and Co between gases by 0.45 eV on average, or 18% (HSE06 by 0.30 eV). The scale of Hf is set in a metallic crystal, and carries over to other materials less well. On such scales r²SCAN's binding energies of gases were off from measurements by -0.1 to +0.1 eV for Sn, -1.2 to -0.3 eV for Ti, -1.1 to -0.3 eV for Cr, +0.3 to +0.4 eV for Fe and +0.2 to +0.9 eV for Co (at most 0.3%), and no other element was tested. A distance between such a line and another element's has that error too, and shifts between like compounds should be surer. On the molecules by which we chose the PAW files, r²SCAN's shifts differed on average from those of all-electron PySCF, whose whole core relaxes, by 0.03 eV for O (2%; 8 molecules; 0.05 eV in the final-state part alone) and 0.04 eV for Hf (2%; 3 molecules; 0.25 eV in the final-state part alone). In tests on a few insulators and semiconductors, a line moved by 0.03 eV on average and 0.16 at most with the holes twice as far apart, at the same coverage (21 holes, in PBEsol); by 0.03 eV on average and 0.10 at most with a thicker slab (9 holes, in PBEsol); by 0.01 eV on average and 0.08 at most with a finer k-mesh (15 holes, in PBEsol); by 0.03 eV on average and 0.13 at most with a cutoff of 600 eV and exact projectors (9 holes, in r²SCAN). Between our thin slabs of one compound, the distance of the substrate's own lines from each other varies by up to about 0.4 eV (0.7 in SrTiO₃). No shift of a surface species from a free molecule was checked against measurements, and such a one also has the error of the face's vacuum level. The lines are for this coverage, and include the field of the species in the other cells. In three PBEsol tests outside metals, a quarter of the coverage moved a line by 0.14 to 0.37 eV, or 14 to 27% of the species' change to the vacuum level. A line also depends on its structure: bonds 0.02 Å shorter moved one molecule's Hf 4f by 0.22 eV.", "substrate": {"about": "Its own lines are of a hole on one atom near the clean slab's middle, which is only 6 Å under its outermost atoms, moved by their initial-state shifts to the mean of that element's atoms there.", "binding_energy_eV": {"Hf 4f7/2": {"r²SCAN": 20.53, "HSE06": 20.5, "PBEsol": 20.19}, "O 1s": {"r²SCAN": 534.35, "HSE06": 534.35, "PBEsol": 534.51}}, "standard_deviation_of_those_atoms'_levels_in_r²SCAN_eV": {"Hf": 0.2, "O": 0.3}, "electronic_permittivity_in_the_slab's_middle_in_r²SCAN": 4.3, "change_of_the_vacuum_level_from_the_clean_face's_in_r²SCAN_eV": 0.16}, "lines": [{"line": "O 1s", "atom": "O1", "which_is": "O, bonded to O and 2 Hf of the surface", "atoms_like_it_with_itself": 1, "bond_lengths_ang": {"surface O": [1.47], "surface Hf": [2.15, 2.18]}, "height_over_the_clean_face's_outermost_heavy_atom_ang": -2.2, "doubt": "Its energy was slow to settle, probably as electrons drifted into a level that the hole pulls down. So every functional's value may include some or all of that transfer, and a measured line may be split, or lie higher. ", "binding_energy_eV": {"r²SCAN": 536.44, "HSE06": 536.53, "PBEsol": 536.54}, "shifts": [{"from": "the substrate's own line", "eV": {"r²SCAN": 2.1, "HSE06": 2.18, "PBEsol": 2.03}, "initial-state_part_in_r²SCAN_eV": 1.83, "final-state_part_in_r²SCAN_eV": 0.27}, {"from": "free H2O's O bonded to 2 H", "eV": {"r²SCAN": -3.45, "HSE06": -3.37, "PBEsol": -3.36}, "initial-state_part_in_r²SCAN_eV": 0.57, "final-state_part_in_r²SCAN_eV": -4.02}], "in_r²SCAN": {"bader_charge_without_and_with_the_hole_e": [-0.68, -0.39], "species'_gain_of_bader_electrons_with_the_hole": 0.71, "correction_for_the_hole's_images_already_included_eV": 2.41}}, {"line": "Hf 4f7/2", "atom": "Hf2", "which_is": "surface Hf bonded to 6 O, and to O of the species", "atoms_like_it_with_itself": 2, "bond_lengths_ang": {"O": [2.05, 2.06, 2.1, 2.18, 2.21, 2.22], "species O": [2.18]}, "height_over_the_clean_face's_outermost_heavy_atom_ang": -3.1, "binding_energy_eV": {"r²SCAN": 20.75, "HSE06": 20.76, "PBEsol": 20.39}, "shifts": [{"from": "the substrate's own line", "eV": {"r²SCAN": 0.23, "HSE06": 0.27, "PBEsol": 0.2}, "initial-state_part_in_r²SCAN_eV": 0.1, "final-state_part_in_r²SCAN_eV": 0.13}], "in_r²SCAN": {"bader_charge_without_and_with_the_hole_e": [2.64, 2.78], "range_of_the_like_atoms'_initial-state_shifts_from_this_one_eV": [0.0, 0.12], "correction_for_the_hole's_images_already_included_eV": 2.38}}, {"line": "O 1s", "atom": "O3", "which_is": "surface O bonded to 2 Hf, and to O of the species", "atoms_like_it_with_itself": 1, "bond_lengths_ang": {"Hf": [2.19, 2.22], "species O": [1.47]}, "height_over_the_clean_face's_outermost_heavy_atom_ang": -2.2, "doubt": "Its energy was slow to settle, probably as electrons drifted into a level that the hole pulls down. So every functional's value may include some or all of that transfer, and a measured line may be split, or lie higher. ", "binding_energy_eV": {"r²SCAN": 536.33, "HSE06": 536.4, "PBEsol": 536.44}, "shifts": [{"from": "the substrate's own line", "eV": {"r²SCAN": 1.98, "HSE06": 2.05, "PBEsol": 1.93}, "initial-state_part_in_r²SCAN_eV": 1.75, "final-state_part_in_r²SCAN_eV": 0.23}], "in_r²SCAN": {"bader_charge_without_and_with_the_hole_e": [-0.7, -0.4], "correction_for_the_hole's_images_already_included_eV": 2.41}}], "agreement_of_the_functionals": {"shifts_whose_sign_they_agree_on": 4, "shifts_whose_sign_they_disagree_on": 0, "their_mean_span": "0.11 eV, or 6% of the shifts' mean size"}, "clean_face's_top_atoms'_binding_energies_in_r²SCAN_eV": ["O bonded to H and 2 Hf, 2.6 Å deep: 535.39", "O bonded to H and 2 Hf, 1.3 Å deep: 536.52", "Hf bonded to 6 O, 3.3 Å deep: 20.79", "O bonded to H and Hf, 1.5 Å deep: 535.20", "Hf bonded to 7 O, 3.3 Å deep: 20.74", "O bonded to 3 Hf, 3.4 Å deep: 534.43", "O bonded to 4 Hf, 3.5 Å deep: 533.94", "O bonded to 4 Hf, 3.2 Å deep: 534.44"], "structure": {"about": "In Å, with z along the outward normal. The atoms with lines are numbered, and the rest of the species and the slab's nearest atoms follow.", "cell_ang": [[11.045, 0.0, 0.0], [-0.301, 10.819, 0.0], [0.0, 0.0, 23.0]], "atoms": ["O1 0.00 0.00 0.00", "Hf2 1.57 -1.26 -0.83", "O3 1.26 0.76 0.04", "O 2.61 0.00 -2.05", "O 2.78 -2.88 -1.19", "O 2.57 -1.69 0.97", "Hf -1.39 0.45 -1.59", "O 0.00 -1.22 -2.35", "Hf 1.99 2.09 -1.54", "O 0.36 -3.08 -0.44", "H 2.31 2.54 1.18", "O 2.89 2.65 0.43", "O -2.04 -1.31 -0.71", "H 2.76 -1.17 1.75", "O 0.13 1.72 -2.46", "O -1.80 2.39 -0.90", "Hf -1.19 -2.96 -1.69", "Hf 3.80 -3.42 0.58", "O 0.95 3.94 -1.21", "Hf 1.50 -4.75 -1.10", "H 1.30 -3.98 1.39"]}, "run_times": ["the ground state of a slab in VASP, in PBEsol and then r²SCAN and then HSE06, with its answer to a field (106 atoms): 1,964 s on 16 vCPUs (AMD EPYC).", "a core hole of a slab in VASP, in PBEsol and then r²SCAN and then HSE06, 3 runs (106 atoms): 1,089 to 1,534 s each on 16 vCPUs (AMD EPYC, Intel Xeon)."]}